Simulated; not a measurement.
{"formula": "Ba3As14", "space_group": "P2_1/c", "property": "relaxed structure and formation energy", "method": {"name": "r²SCAN+rVV10", "program": "dft", "known_error": "On compounds with a large volume per atom in our tests, it missed measured formation enthalpies by 0.06 eV per atom and volumes by 1.7% on average. Its competing phases and elements may have used any of our builds. Put on one zero, their energies agreed within 0.13 meV per atom in nine of ten, but about one magnetic run in fifty ended in another state."}, "notes": ["The hull is built from a list of measured and predicted phases of these elements, in the same method. Most of those were relaxed by a learned potential and then loosely by DFT, which in a few left the potential's cell as it was.", "A label such as Ba1 counts that element's sites, in the structure's order.", "The formation energy is relative to bcc Ba and grey As.", "Our list of phases has no other structure of this formula, so none was compared.", "The gap in r²SCAN+rVV10 is typically 20 to 30% too narrow, by our tests."], "values": {"formation_energy_eV_per_atom": -0.571, "energy_above_hull_meV_per_atom": 0, "cohesive_energy_eV_per_atom": 3.48, "band_gap_eV": 1.39, "gap_is_direct": false, "least_direct_gap_eV": 1.44, "density_g_per_cm3": 5.12, "volume_Å3_per_atom": 27.84, "magnetic_order": "none", "dimensions_of_bonding": 3, "is_polar": false, "nearest_neighbours_Å": {"As–As": 2.38, "Ba–As": 3.33}, "neighbours": {"Ba1": "8 As (4 at 3.40, 2 at 3.42 and 2 at 3.47 Å) [2 more As at 3.82 Å]", "Ba2": "13 As at 3.33 to 4.21 Å [3 more As at 4.35 to 4.42 Å]", "As1 and As4": "3 As at 2.38 to 2.53 Å and 2 Ba at 3.47 to 3.85 Å", "As2 and As7": "2 As at 2.40 to 2.44 Å (99 to 100° apart) and 3 Ba at 3.33 to 3.48 Å", "As3 and As5": "3 As at 2.40 to 2.50 Å and 1 Ba at 3.55 to 3.59 Å", "As6": "2 As at 2.38 and 2.44 Å (98° apart) and 3 Ba (1 at 3.40, 1 at 3.46 and 1 at 4.17 Å)"}, "lowest_mixture_of_other_formulas": [{"formula": "BaAs8", "space_group": "P-1", "share_of_atoms": 0.529, "formation_energy_eV_per_atom": -0.36, "structure_is_by_analogy": true}, {"formula": "BaAs3", "space_group": "C2/m", "share_of_atoms": 0.471, "formation_energy_eV_per_atom": -0.795, "structure_is_from": "the Materials Project"}], "energy_above_that_mixture_meV_per_atom": -7}, "measured": ["Measured at an unlisted temperature: a = 6.854 Å, b = 13.639 Å, c = 12.136 Å and β = 124.26° (Angewandte Chemie (German Edition) 89, 895, 1977; COD 1540909). The relaxed volume is 1.0% larger. In the measured cell, the relaxed fractional coordinates put every atom within 0.03 Å of its measured place.", "Measured: volume 27.58 Å³/atom (diffraction)."], "structure": {"cell": {"a": 6.866, "b": 13.671, "c": 12.18, "beta": 124.09}, "sites": [["Ba", "2a", 0, 0, 0], ["Ba", "4e", 0.1816, 0.1565, 0.3742], ["As", "4e", 0.0409, 0.1437, 0.639], ["As", "4e", 0.2587, 0.2213, 0.1322], ["As", "4e", 0.2932, 0.5031, 0.1855], ["As", "4e", 0.3155, 0.079, 0.8724], ["As", "4e", 0.3438, 0.7183, 0.7202], ["As", "4e", 0.3539, 0.686, 0.5265], ["As", "4e", 0.3899, 0.5595, 0.8238]], "relaxed_in": "r²SCAN+rVV10", "before_relaxation": {"source": "a measured one from the Crystallography Open Database", "space_group": "P2_1/c", "cell": {"a": 6.854, "b": 13.639, "c": 12.136, "beta": 124.26}, "sites": [["Ba", "2a", 0, 0, 0], ["Ba", "4e", 0.1783, 0.1557, 0.3722], ["As", "4e", 0.0398, 0.1426, 0.6385], ["As", "4e", 0.2575, 0.2216, 0.1308], ["As", "4e", 0.2951, 0.5039, 0.1859], ["As", "4e", 0.3171, 0.0786, 0.8732], ["As", "4e", 0.3435, 0.7186, 0.7201], ["As", "4e", 0.3529, 0.6868, 0.5257], ["As", "4e", 0.389, 0.5597, 0.8246]]}}, "notes_on_the_results": {"notes": ["DFT reaches this structure both by itself and after a learned potential has taken the relaxation's first steps. No distortion of lower symmetry was looked for, except any that an order of spins or orbitals brings, so the crystal may be unstable against one.", "Through its 8 As, Ba1 shares faces with 2 Ba, edges with 2 Ba, and corners with 4 Ba. Through its 13 As, Ba2 shares a face with 1 Ba, edges with 7 Ba, and corners with 2 Ba.", "The relaxed crystal is itself among the listed phases, one from the Materials Project, and the Materials Project or the COD lists a sample in its space group.", "No moments survive from a start with parallel spins.", "The band gap is indirect, from a point near k = (0.43, 0.15, −0.45) to a point near k = (0.46, 0.11, −0.14). At their nearest, the two edges' k-points lie 0.22 Å⁻¹ apart. The least direct gap lies at a point near k = (0.44, 0.01, −0.2). Here k is in the reciprocal axes of the conventional cell."]}, "run_times": {"relaxation_and_ground_state": ["The learned potential PET-MAD, first guess at the structure, which DFT may not use (34 atoms): 14 s on 4 vCPUs (AMD EPYC).", "r²SCAN+rVV10 single point, 3 runs (34 atoms): from 25 s (12 k-points, spin-polarised) to 34 s (54 k-points) on 16 vCPUs (AMD EPYC), summing to 92 s.", "r²SCAN+rVV10 relaxation, 2 runs (34 atoms): 24 s (8 k-points, 5 steps) and 39 s (12 k-points, 8 steps) on 16 vCPUs (AMD EPYC).", "r²SCAN+rVV10 single point with band energies, 3 runs (34 atoms, 12 k-points): from 38 s (bands at 49 k-points) to 61 s (bands at 55 k-points) on 16 vCPUs (AMD EPYC), summing to 2.6 min.", "Together these used 84 vCPU-minutes."]}}